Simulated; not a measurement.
{"formula": "Ba4PdN", "space_group": "C2/m", "property": "Bader charges", "method": {"name": "r²SCAN+rVV10, with Bader's analysis of the density", "program": "our DFT code", "known_error": "In our tests on over 100 crystals, our DFT code's and VASP's mean charges of an element differed by 0.01 e in the median, and by about 0.3 e at most, in perchlorates, where our DFT code's match a calculation with all the electrons."}, "notes": ["A Bader charge is not an oxidation state: in a salt it's usually smaller, and in an alloy it also counts how the atoms share the space.", "Our own script averages the atoms' charges, and gives any maximum of the density on a bond between two like atoms of a non-metal or metalloid to those atoms.", "Electrons between the atoms, as in an electride, count as an atom's unless the density has a maximum there."], "structure": {"cell": {"a": 15.113, "b": 4.234, "c": 7.57, "beta": 98.72}, "sites": [["Ba", "4i", 0.0999, 0, 0.3778], ["Ba", "4i", 0.3907, 0, 0.1824], ["Pd", "2a", 0, 0, 0], ["N", "2d", 0, 0.5, 0.5]], "relaxed_in": "r²SCAN+rVV10", "starting_structure": "a calculated one from the Alexandria database"}, "values": {"mean_charges_e": {"Ba": 0.84, "Pd": -1.53, "N": -1.84}, "mean_basin_volumes_Å3": {"Ba": 44.3, "Pd": 41.1, "N": 21.1}}, "ground_state": {"method": "r²SCAN+rVV10", "program": "our DFT code", "energy_above_hull_meV_per_atom": 58, "magnetic_order": "none"}, "run_times": {"this_property": ["Our DFT code, r²SCAN+rVV10 single point with Bader charges (6 atoms, 432 k-points): 15 s on 16 vCPUs (AMD EPYC)."]}}